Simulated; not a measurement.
{"material": "amorphous Al₆₃Y₃₇ oxide", "nominal_atomic_percent": {"Al": 25.2, "O": 60.0, "Y": 14.8}, "how_its_cells_were_made": "The learned potential PET-MAD-S 1.6 cooled 6 melts of about 100 atoms (starting temperature 3500 to 4100 K) at 77 to 91 K/ps, with its pressure corrected to DFT's, to 45% of their starting temperature, and then to 300 K in a few ps. VASP, in r²SCAN+rVV10 without spin, then relaxed each glass's atoms and volume at 0 K. Springs kept the hot anions from pairing. So fast a quench leaves more disorder than a real glass has, and the composition may really crystallise or unmix.", "cell": "Number 6 of 6. One cell's values scatter about the glass's.", "atoms_in_the_cell": {"Al": 25, "O": 60, "Y": 15}, "structure": {"method": "A learned potential's quench, last relaxed in r²SCAN+rVV10 by our DFT code.", "cubic_cell_side_angstrom": 10.805, "positions_angstrom": {"Al": [[10.35, 0.15, 5.71], [5.44, 0.12, 9.16], [8.29, 5.84, 2.68], [6.17, 4.59, 4.64], [8.71, 5.87, 5.89], [9.49, 2.99, 7.03], [4.67, 9.02, 1.65], [1.07, 2.81, 8.44], [2.55, 7.46, 7.26], [8.13, 7.83, 8.52], [5.36, 9.86, 6.13], [10.29, 7.41, 3.55], [7.37, 2.82, 1.68], [1.52, 8.82, 2.68], [4.92, 1.06, 0.83], [0.51, 4.41, 3.37], [2.74, 8.11, 10.17], [7.77, 8.48, 1.87], [0.45, 8.13, 6.0], [9.03, 3.39, 10.11], [0.74, 4.99, 6.57], [0.76, 3.47, 0.68], [8.11, 0.25, 7.92], [1.16, 2.44, 4.98], [8.04, 0.31, 0.03]], "O": [[7.82, 3.15, 6.46], [7.84, 6.86, 7.02], [9.83, 7.14, 5.31], [8.53, 10.02, 1.35], [3.3, 1.78, 1.57], [9.29, 10.68, 4.37], [6.73, 7.28, 9.39], [9.72, 7.87, 9.27], [0.95, 8.29, 4.3], [4.82, 10.68, 2.15], [7.42, 4.56, 1.85], [5.68, 4.83, 6.32], [5.06, 5.0, 8.89], [1.18, 0.66, 5.31], [8.55, 7.9, 3.36], [9.27, 1.09, 6.8], [6.67, 1.14, 8.35], [8.34, 2.07, 0.32], [4.75, 10.05, 7.79], [1.36, 1.01, 8.55], [3.26, 8.49, 2.71], [1.97, 4.37, 7.74], [1.6, 4.27, 2.0], [4.1, 2.39, 7.14], [0.5, 2.82, 6.58], [6.06, 8.18, 2.33], [10.07, 5.65, 3.04], [9.06, 0.06, 9.42], [1.36, 4.69, 4.92], [6.32, 10.81, 10.71], [5.86, 2.97, 4.12], [8.22, 1.94, 2.87], [4.11, 0.93, 9.99], [1.58, 9.45, 10.17], [0.27, 1.81, 0.85], [10.17, 9.42, 6.55], [8.23, 6.89, 1.12], [4.38, 5.14, 0.74], [7.75, 9.36, 7.7], [10.15, 4.45, 0.22], [1.76, 6.69, 10.59], [3.43, 7.27, 8.72], [0.2, 7.92, 1.96], [5.86, 8.21, 5.69], [10.06, 2.98, 8.74], [1.81, 9.05, 7.06], [7.58, 4.15, 9.54], [10.78, 2.73, 3.72], [5.73, 2.56, 1.21], [0.99, 6.7, 6.94], [3.94, 10.3, 5.23], [4.7, 5.31, 3.89], [1.81, 3.23, 10.07], [4.17, 8.72, 0.07], [6.79, 10.68, 5.63], [2.85, 2.56, 4.44], [3.61, 6.68, 6.12], [1.38, 10.53, 2.36], [7.7, 5.5, 4.42], [9.8, 4.76, 6.63]], "Y": [[5.51, 6.73, 7.58], [8.08, 8.86, 5.45], [3.14, 0.54, 3.46], [4.46, 7.42, 4.22], [2.94, 0.46, 7.04], [6.13, 3.29, 7.95], [6.41, 5.6, 10.75], [4.07, 3.74, 2.32], [3.57, 4.13, 5.92], [10.43, 6.71, 0.21], [3.09, 5.1, 9.79], [10.02, 0.79, 2.46], [7.49, 1.68, 4.83], [2.03, 0.79, 0.02], [0.06, 9.75, 8.72]]}}, "density": {"method": "The volume that VASP's r²SCAN+rVV10 gave after the learned potential's quench.", "known_error": "It was 4% from the measured density (root mean square) in 45 oxide glasses and dense films.", "g_per_cm3": 3.91}, "thermal_conductivity": {"method": "Calculated by the harmonic theory of Allen and Feldman, in r²SCAN+rVV10 without spin, by our plane-wave PAW DFT code. That relaxed the cell's atoms again at its volume, to 0.003 eV/Å, and found its force constants by perturbation theory, at 500 eV and Γ. They were interpolated to 4×4×4 wavevectors, with the long-ranged forces of the Born charges. A mode's diffusivity sums its couplings to the others by the heat flux, and we gave that sum's delta function a Gaussian's standard deviation of 1.3 meV, which is four spacings of the lower half of the modes. The modes have Bose–Einstein statistics, and the structure is frozen at every temperature. Anharmonicity, the long free paths of sound waves, any electrons' heat and a film's interfaces are left out.", "known_error": "It usually reads low, and it failed its check on films. For about 55 bulk oxide glasses at room temperature, it gave a median 0.8 of the measured value, and 0.65 to 1.1 for eight in ten. About a quarter of those were measured as diffusivities, which we multiplied by our own heat capacities. For 19 oxide and nitride films the median was 0.8 too, but that range was 0.5 to 1.6, and it predicted the changes between one laboratory's films no better than assuming none. In–Zn and In–Ga–Zn oxides read 0.45 to 0.75, and no oxide of Hf or Zr could be checked. Other temperatures are nearly unchecked, and the cold values can be much lower still, as Si₃N₄'s was at 100 K.", "at_300_k_w_per_m_k": 1.01, "along_x_y_and_z_at_300_k_w_per_m_k": [1.02, 0.967, 1.04], "by_temperature_w_per_m_k": {"100 K": 0.467, "150 K": 0.672, "200 K": 0.822, "250 K": 0.93, "300 K": 1.01, "400 K": 1.11, "500 K": 1.17, "600 K": 1.2}}, "dielectric_response": {"method": "Perturbation theory in r²SCAN+rVV10 by our DFT code, on a shifted 2×2×2 mesh, with the ions' part from the harmonic modes at Γ. One soft mode can dominate that part in a cell.", "known_error": "These weren't themselves checked against measurements. In 356 oxide cells both constants were a median 2% above those of a method in VASP, whose static constant erred by about 25% against measured oxides. That one was 1.6 to 1.8 times too high for five of nine films with much La or Zr, and only 0.4 to 0.6 of the four highest measured constants, those of Nb₂O₅, SrTa₂O₆, LaLuO₃ and a bismuth borate.", "electronic_dielectric_constant": 3.17, "static_dielectric_constant": 11.4, "mean_born_charges_e": {"Al": 2.68, "O": -2.02, "Y": 3.63}}, "run_times": ["r²SCAN+rVV10 relaxation, perturbation theory with a field and Allen–Feldman sums in our DFT code (100 atoms): 517 s on 16 vCPUs (AMD EPYC)."]}